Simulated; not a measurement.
{"formula": "InGeSe", "space_group": "R-3m", "property": "electric field gradients and quadrupole couplings", "method": {"name": "r²SCAN+rVV10", "program": "dft", "known_error": "In our tests on 74 crystals, 83 quadrupole couplings of various elements lay typically 10% from the measured ones, and within 25% four times in five, though small ones can be far off."}, "notes": ["The gradients are for atoms at rest. Vzz is the tensor's principal value of largest size. A coupling is the size of eQVzz/h, for the isotope's tabulated quadrupole moment Q (Stone, IAEA, INDC(NDS)-0833, 2021).", "Spin–orbit coupling is left out, which can move the gradients at and beside In. In our tests it moved some heavy elements' by next to nothing, and Bi's in Bi₂Se₃ by over half."], "caution": "The crystal's structure or ground state is in some doubt; see the notes after the results.", "structure": {"cell": {"a": 4.016, "c": 35.148}, "sites": [["In", "6c", 0, 0, 0.2529], ["Ge", "6c", 0, 0, 0.1784], ["Se", "6c", 0, 0, 0.378]], "relaxed_in": "r²SCAN+rVV10", "starting_structure": "a calculated one from the Alexandria database"}, "values": {"sites": {"In": {"Vzz_1e21_V_per_m2": -12.0, "asymmetry": 0.0, "Vzz_axis": "along c (towards a neighbouring Ge)", "isotope": "115In", "quadrupole_coupling_size_MHz": 225, "highest_NQR_line_MHz": 37.5}, "Ge": {"Vzz_1e21_V_per_m2": -1.01, "asymmetry": 0.0, "isotope": "73Ge", "quadrupole_coupling_size_MHz": 4.81, "highest_NQR_line_MHz": 0.801}, "Se": {"Vzz_1e21_V_per_m2": -7.76, "asymmetry": 0.0}}}, "ground_state": {"method": "r²SCAN+rVV10", "program": "dft", "energy_above_hull_meV_per_atom": 6, "magnetic_order": "none"}, "notes_on_the_results": {"notes": ["By Löwdin's projections, In's p orbital along the axis of Vzz holds 0.63 electrons, and the two across it 0.49 each on average. These counts move charge from anions to cations, so they compare only between sites with like neighbours, and to about 0.03 electron. So small an imbalance says little about the gradient.", "The remaining notes are on the crystal's structure and ground state.", "In r²SCAN+rVV10, a gap as narrow as this crystal's is often half the real one, or less."]}, "run_times": {"this_property": ["r²SCAN+rVV10 single point with electric field gradients (6 atoms, 338 k-points): 7 s on 4 vCPUs (AMD EPYC).", "r²SCAN+rVV10 single point (6 atoms, 338 k-points): 8 s on 4 vCPUs (AMD EPYC).", "Together these used 60 vCPU-seconds."]}}